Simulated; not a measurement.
{"formula": "Se2O2F2", "space_group": "C2", "property": "large polarons", "method": {"name": "r²SCAN+rVV10, by Fröhlich's model and Feynman's solution of it, from the band masses, the Born charges and the vibrations at Γ, with the response to a field in r²SCAN", "program": "dft", "known_error": "In our tests on six simple semiconductors and halides, the electrons' coupling lay within 20% of the value that follows from measurements in five (listed by Devreese, arXiv:cond-mat/0004497) and was half of it in CuCl (whose measured phonon we took from memory), and holes, edges of d or f bands and compounds of Pb, Bi or Po weren't tested."}, "notes": ["Spin–orbit coupling is left out. Where an edge is made of the levels of Se, other than s levels, it can change that carrier's mass severalfold, and the other values change with the mass.", "Masses are in electron masses, at the polar phonons' energy from each band edge, and α is the Fröhlich coupling. The model leaves out short-range forces, which can trap a carrier whatever its α.", "Here k is in the reciprocal vectors of the cell that is given.", "The remaining notes are on the crystal's structure and ground state.", "The gap in r²SCAN+rVV10 is typically 20 to 30% too narrow, by our tests."], "values": {"electron_frohlich_coupling": 3.73, "electron_polaron_binding_meV": 158, "electron_polaron_mass_m_e": 3.9, "hole_frohlich_coupling": 2.75, "hole_polaron_binding_meV": 119, "hole_polaron_mass_m_e": 1.8, "mean_longitudinal_polar_phonon_meV": 42}, "structure": {"cell": {"a": 7.662, "b": 4.371, "c": 6.544, "beta": 121.02}, "sites": [["Se", "4c", 0.1921, 0, 0.1719], ["O", "4c", 0.2331, 0.3478, 0.1058], ["F", "4c", 0.1096, 0.1377, 0.3673]], "relaxed_in": "r²SCAN+rVV10", "starting_structure": "a calculated one from the Alexandria database"}, "ground_state": {"method": "r²SCAN+rVV10", "program": "dft", "energy_above_hull_meV_per_atom": 122, "magnetic_order": "none"}, "notes_on_the_results": {"notes": ["ε∞ is 4.05 and ε₀ is 8.95, and 1/ε∞ − 1/ε₀, as a mean over directions, is 0.133. The longitudinal polar modes that screen most lie between 16 and 108 meV. One mean stands for them only roughly.", "Electrons, at the zone-boundary point k = (1, 0, −0.5): the conductivity mass is 1.1, and α uses ⟨√m⟩² = 1.6. Summed over the polar modes, α is 3.73, and with a mean phonon of 40 meV the length √(ħ/2mω) is 7.7 Å. The polaron is bound by 158 meV, and its mass is 3.9. With the band's anisotropy, the coupling adds to the polaron's mass, to first order, as α = 5.41 would in a round band. By direction and band, the masses run from about 0.41 to 19 or more, so one mass stands for them only roughly. The band is no ellipsoid, and by a rough estimate its warping could change the polaron's mass by a tenth to a fifth.", "Holes, at the zone-boundary point k = (1, 0, −0.5): the conductivity mass is 0.92, and α uses ⟨√m⟩² = 1.1. Summed over the polar modes, α is 2.75, and with a mean phonon of 41 meV the length √(ħ/2mω) is 9.3 Å. The polaron is bound by 119 meV, and its mass is 1.8. With the band's anisotropy, the coupling adds to the polaron's mass, to first order, as α = 3.15 would in a round band. By direction and band, the masses run from about 0.45 to 3.8 or more, so one mass stands for them only roughly.", "Each band within 0.12 eV of an edge is calculated out to 0.4 Å⁻¹ from it, and interpolated smoothly between the calculated directions. The conductivity mass is from the carriers' mean squared speed in those bands, by Boltzmann's weights. Their kT is set to two fifths of the phonons' energy, so that a parabolic band's current would be carried at that energy.", "For the coupling and the range of masses, a band is taken as a parabola in each direction, which understates α and the polaron's mass where it flattens further out. Where it doesn't reach the phonons' energy, the parabola is fitted where it comes nearest to that, and is rough. In the coupling, a split-off band counts by its Boltzmann factor at 300 K, or is left out if it's over 0.04 eV away and flat in some direction. A polaron's mass is the conductivity mass times the factor that Feynman's whole solution gives for the ellipsoid that best fits its band."]}, "run_times": {"this_property": ["r²SCAN+rVV10 finite-difference Γ-point phonons with their ground state (6 atoms, 144 k-points): 58 s on 16 vCPUs (Intel Xeon).", "r²SCAN DFPT permittivity and Born charges with their ground state (6 atoms, 144 k-points, further k-points of its own for the field's response): 26 s on 16 vCPUs (Intel Xeon).", "r²SCAN+rVV10 single point with band energies (6 atoms, 96 k-points, bands at 105 k-points): 11 s on 4 vCPUs (Intel Xeon).", "r²SCAN+rVV10 single point with band energies (6 atoms, 96 k-points, bands at 169 k-points): 18 s on 4 vCPUs (Intel Xeon).", "Together these used 24 vCPU-minutes."]}}